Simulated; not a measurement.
{"material": "amorphous SiO₂/largely crystalline HfO₂ with an oxide layer of 50% Nb and 50% Sc, at 10.9×10¹⁴ cations/cm²", "family": "thinner and thicker dipole layers between amorphous silica and largely crystalline hafnia", "design": {"dopant": "Nb", "codopant": "Sc", "share": 50, "cations": 12}, "added_cations_1e14_per_cm2": {"Nb": 5.44, "Sc": 5.44}, "method": "Learned potentials made this structure. NEP89 quenched the two films, and PET-MAD relaxed them, and then, with every mass set to 25 u, melted the middle of the stack at 5000 K, held it at 3200 K for 4.5 ps, cooled it to 1400 K in 9 ps and then to 100 K, and relaxed it. r²SCAN at 500 eV (PAW, Γ point, dipole correction) then relaxed it for up to 12 steps, towards 0.12 eV/Å. Atoms tagged 0 stayed where the potentials put them, and those tagged 2 moved as one body. The undoped stacks' and crystalline oxides' values were calculated beforehand in the DFT code, with the same PAW files. A threshold shift is the vacuum step of a blank, which is the same stack with a layer of HfO₂, less this stack's. The blank's layer has as many cations as this one. What HSE06 adds to the blank is taken from a blank with eight. No cell was tested for whether bonds still join the silica to the hafnia.", "check_against_measurements": "At this dose the method failed its check. With La, Al and Y, mean shifts from the blank were 0.37 V off, where predicting no shift gives 0.29, though the three came out in the measured order. From the stack with no layer, which wasn't the check's zero, they were 0.20 V off. The measured values were interpolated or scaled from other doses, and the other elements and quantities are unchecked at this one. No measured shift was compared for Nb. Measured with Sc alone, in other stacks: −0.05 V for a whole film of its oxide, with fixed charge taken out (Adachi et al., ECS Transactions 11(4), 157, 2007).", "limits": "There is no silicon channel, gate metal or fixed charge, and the layer was put at the interface by hand. The potentials have no explicit long-range electrostatics. PET-MAD's energies favour large dipoles more than r²SCAN's do, so it probably exaggerates differences between layers. The slab's free faces can set its gap. The melt's height is fixed by an assumed volume for each oxide, which the added thickness mostly repeats.", "note": "This is one small glass. Its step scatters from glass to glass by 0.6 to 1.2 V, depending on the layer, so only the mean of many is a prediction. A state's shares are as the DFT code divides it among the atoms, and another division would give other shares.", "zero_of_the_shifts": "The blank only adds HfO₂ to HfO₂, which should shift nothing, yet its vacuum step lies 0.41 ± 0.05 V from that of the stack with no layer, for an unknown cause. So the zero of these shifts is unsure by about that much, and those from the blank were mostly more negative than the measured ones. This layer's mean shift is negative from the blank and positive from the stack with no layer, so the calculation doesn't show which way it moves a threshold.", "threshold_shift_of_all_cells_V": {"mean": -0.199, "standard_error": 0.065, "cells": 128, "mean_from_the_stack_with_no_layer": 0.211}, "r2SCAN": {"vacuum_step_hafnia_less_silica_eV": -2.871, "slab_gap_eV": 2.5, "highest_filled_state_shares": {"O": 0.95, "Si": 0.04, "Hf": 0.0, "Sc": 0.01, "Nb": 0.0}, "lowest_empty_state_shares": {"O": 0.3, "Si": 0.0, "Hf": 0.02, "Sc": 0.02, "Nb": 0.65}, "threshold_shift_V": 1.001, "largest_force_left_eV_per_angstrom": 0.092, "dopants": {"Nb": {"effective_coordination_number": 4.74, "oxygen_bond_angstrom": 1.917, "share_of_its_oxygens_on_Si": 0.24, "share_of_its_oxygens_on_Hf": 0.44}, "Sc": {"effective_coordination_number": 4.34, "oxygen_bond_angstrom": 2.049, "share_of_its_oxygens_on_Si": 0.44, "share_of_its_oxygens_on_Hf": 0.56}}, "Si_O_Si_bridges": 40, "oxygens_on_one_Si": 16, "O_O_bonds": 0}, "structure_from_the_learned_potentials": {"cell_angstrom": [10.5, 10.5, 30.0], "elements": "O Si Si O Si Si O O O O O O O O Si Si O Si O O Si O Si O O O O O O O O O Si Si Si Si O Si O O O O O O O O O Si Si Si O O Si O Si Si Si O O Si O Si O O O O O O O O Si O O O O Hf O Hf Hf O O Hf O O Hf O O O O O O O O O Hf O O O O Hf Hf O Hf Hf Hf O O Hf O Hf O O Hf Hf Hf O Hf O Hf Hf O Hf O O O O O O O O O O O O Hf O O Hf O O Hf Hf O O O O Sc O O O Sc Nb Nb Sc O Sc O O O O O O O O O Sc Nb O Nb Nb O O Sc O O Nb O O O O", "tags": "001111010100100111101010100001111000001110011111100001000101111000001001212112212111211222221112121212211222212222211212111111122121111222211212111111111111111111111111111111111111", "positions_angstrom": [[3.792, 8.636, 7.41], [7.759, 6.128, 5.677], [9.603, 1.156, 9.178], [4.078, 0.785, 20.915], [10.339, 8.838, 8.624], [0.508, 10.172, 11.135], [2.529, 9.743, 5.481], [4.156, 4.927, 9.574], [0.84, 8.974, 7.284], [9.636, 7.416, 8.527], [9.82, 1.981, 7.812], [0.315, 0.647, 5.792], [0.523, 8.89, 10.123], [5.934, 2.507, 5.386], [5.158, 8.145, 8.151], [8.544, 10.373, 13.241], [8.04, 4.949, 12.415], [3.179, 1.164, 8.82], [4.413, 9.386, 12.226], [5.305, 6.587, 7.769], [7.958, 2.303, 15.16], [7.894, 6.068, 7.288], [3.987, 5.43, 12.554], [7.062, 10.428, 5.341], [8.568, 1.921, 10.131], [6.581, 5.103, 5.229], [7.075, 1.338, 7.539], [5.059, 8.904, 5.103], [7.426, 7.683, 5.268], [5.125, 8.285, 9.714], [1.872, 10.155, 12.009], [6.382, 0.393, 9.963], [8.658, 6.009, 11.262], [0.003, 4.905, 5.816], [1.467, 10.311, 6.565], [2.9, 5.617, 5.61], [6.392, 8.9, 7.408], [5.436, 4.038, 5.694], [4.365, 3.958, 11.89], [4.98, 6.583, 12.177], [9.809, 4.048, 18.476], [0.161, 3.307, 5.662], [8.515, 2.015, 5.49], [7.749, 7.308, 11.23], [7.984, 0.224, 17.353], [0.432, 0.975, 10.148], [3.089, 2.556, 9.707], [8.096, 5.231, 14.025], [6.054, 1.412, 8.798], [7.073, 1.446, 5.92], [10.377, 5.223, 7.415], [4.625, 1.343, 8.118], [3.629, 8.592, 5.774], [8.843, 5.302, 9.77], [6.535, 8.962, 5.77], [9.963, 1.967, 6.192], [4.356, 5.309, 8.034], [4.11, 1.232, 11.887], [9.2, 5.596, 5.095], [4.305, 3.476, 10.309], [3.193, 10.382, 9.81], [3.377, 10.378, 11.417], [9.312, 10.114, 8.649], [1.372, 5.433, 5.142], [4.016, 4.548, 5.023], [2.956, 5.472, 7.235], [5.168, 4.098, 7.309], [2.117, 0.875, 7.639], [6.159, 2.244, 13.153], [3.246, 7.139, 5.202], [9.157, 5.873, 8.267], [7.095, 10.44, 12.447], [4.334, 7.351, 24.977], [3.798, 6.105, 19.678], [0.837, 10.165, 24.932], [6.11, 9.565, 20.772], [4.288, 8.794, 21.408], [0.836, 3.546, 23.442], [4.337, 8.797, 23.455], [7.151, 2.409, 18.59], [6.089, 4.96, 22.961], [2.367, 5.283, 20.805], [8.464, 6.02, 20.68], [4.063, 5.211, 14.25], [4.336, 3.545, 23.445], [9.914, 0.325, 18.966], [3.274, 8.177, 16.494], [6.088, 10.21, 22.971], [0.836, 4.911, 24.917], [7.834, 10.165, 24.932], [7.838, 4.912, 24.918], [2.587, 4.959, 22.961], [1.051, 3.687, 21.296], [5.966, 4.564, 19.469], [4.816, 7.67, 18.451], [7.834, 2.107, 24.973], [0.592, 6.14, 20.54], [7.834, 7.352, 24.976], [8.674, 8.102, 16.464], [6.085, 6.207, 24.547], [5.984, 0.954, 17.705], [4.334, 2.105, 24.976], [0.836, 8.799, 23.458], [2.781, 2.196, 20.356], [6.092, 2.612, 20.507], [2.587, 2.43, 23.16], [9.586, 7.684, 23.166], [7.836, 8.798, 23.456], [9.585, 10.211, 22.976], [4.319, 4.348, 18.368], [6.085, 7.684, 23.164], [2.586, 10.212, 22.973], [9.585, 6.206, 24.547], [9.584, 0.964, 24.556], [2.586, 6.207, 24.547], [0.734, 8.908, 21.28], [9.673, 4.33, 20.482], [0.836, 2.107, 24.972], [2.644, 9.815, 20.737], [6.086, 0.96, 24.554], [4.679, 2.306, 18.934], [9.63, 7.615, 20.876], [0.674, 9.049, 17.372], [4.198, 3.512, 21.317], [9.086, 8.203, 19.111], [6.969, 0.854, 20.649], [5.615, 9.773, 18.795], [9.585, 2.432, 23.162], [4.34, 10.163, 24.929], [7.625, 3.746, 21.323], [4.337, 4.911, 24.918], [2.526, 3.932, 19.237], [9.43, 2.337, 20.314], [6.107, 7.514, 19.958], [9.065, 2.086, 18.306], [9.587, 4.959, 22.96], [6.084, 2.432, 23.161], [7.835, 3.546, 23.443], [2.587, 7.685, 23.165], [2.298, 0.558, 18.862], [5.239, 0.46, 13.416], [2.586, 0.962, 24.555], [7.982, 8.838, 21.394], [0.836, 7.351, 24.976], [1.73, 5.622, 16.674], [3.091, 8.674, 19.02], [5.257, 3.394, 14.541], [7.431, 3.861, 14.71], [4.3, 3.352, 16.495], [7.105, 6.463, 14.453], [0.19, 4.221, 16.174], [9.311, 9.315, 17.703], [7.078, 8.171, 15.32], [5.926, 8.121, 11.419], [1.149, 4.182, 14.255], [7.035, 1.744, 11.268], [8.47, 9.154, 14.256], [2.408, 5.616, 12.165], [4.463, 5.97, 17.13], [1.894, 0.307, 15.897], [10.145, 6.233, 11.965], [9.758, 10.233, 12.187], [4.12, 0.55, 16.923], [5.784, 2.812, 9.867], [3.866, 1.863, 14.387], [9.938, 0.582, 21.0], [0.908, 5.724, 13.305], [9.137, 2.666, 16.244], [3.039, 6.433, 15.779], [2.979, 1.894, 16.037], [6.113, 7.934, 16.886], [5.814, 9.384, 14.643], [6.511, 5.768, 20.916], [9.568, 5.424, 14.668], [1.341, 0.998, 21.104], [2.393, 9.779, 17.439], [8.638, 1.34, 14.036], [1.808, 7.008, 14.363], [6.524, 1.77, 15.766], [1.513, 2.844, 16.647]]}, "structure_after_r2SCAN": {"cell_angstrom": [10.5, 10.5, 30.0], "elements": "O Si Si O Si Si O O O O O O O O Si Si O Si O O Si O Si O O O O O O O O O Si Si Si Si O Si O O O O O O O O O Si Si Si O O Si O Si Si Si O O Si O Si O O O O O O O O Si O O O O Hf O Hf Hf O O Hf O O Hf O O O O O O O O O Hf O O O O Hf Hf O Hf Hf Hf O O Hf O Hf O O Hf Hf Hf O Hf O Hf Hf O Hf O O O O O O O O O O O O Hf O O Hf O O Hf Hf O O O O Sc O O O Sc Nb Nb Sc O Sc O O O O O O O O O Sc Nb O Nb Nb O O Sc O O Nb O O O O", "tags": "001111010100100111101010100001111000001110011111100001000101111000001001212112212111211222221112121212211222212222211212111111122121111222211212111111111111111111111111111111111111", "positions_angstrom": [[3.792, 8.636, 7.41], [7.759, 6.128, 5.677], [9.66, 1.132, 9.178], [4.522, 0.174, 20.71], [10.385, 8.806, 8.62], [0.671, 10.127, 11.04], [2.529, 9.743, 5.481], [4.186, 4.856, 9.573], [0.84, 8.974, 7.284], [9.631, 7.404, 8.587], [9.82, 1.981, 7.812], [0.315, 0.647, 5.792], [0.718, 8.854, 10.032], [5.934, 2.507, 5.386], [5.158, 8.145, 8.151], [8.684, 10.13, 13.071], [8.15, 4.603, 12.32], [3.191, 1.112, 8.812], [4.428, 9.169, 12.206], [5.305, 6.587, 7.769], [8.118, 1.951, 14.993], [7.894, 6.068, 7.288], [4.075, 5.253, 12.474], [7.062, 10.428, 5.341], [8.641, 1.847, 10.183], [6.581, 5.103, 5.229], [7.075, 1.338, 7.539], [5.059, 8.904, 5.103], [7.426, 7.683, 5.268], [5.197, 8.242, 9.724], [2.014, 10.196, 11.948], [6.436, 0.296, 9.869], [8.744, 5.78, 11.264], [0.003, 4.905, 5.816], [1.467, 10.311, 6.565], [2.9, 5.617, 5.61], [6.392, 8.9, 7.408], [5.436, 4.038, 5.694], [4.49, 3.778, 11.861], [5.067, 6.406, 12.128], [10.17, 3.479, 18.244], [0.161, 3.307, 5.662], [8.515, 2.015, 5.49], [7.842, 7.086, 11.357], [8.353, -0.442, 17.076], [0.529, 0.958, 10.102], [3.122, 2.465, 9.764], [8.242, 4.833, 13.931], [6.062, 1.362, 8.768], [7.073, 1.446, 5.92], [10.377, 5.223, 7.415], [4.625, 1.343, 8.118], [3.629, 8.592, 5.774], [8.86, 5.204, 9.73], [6.535, 8.962, 5.77], [9.963, 1.967, 6.192], [4.356, 5.309, 8.034], [4.458, 1.004, 11.746], [9.2, 5.596, 5.095], [4.378, 3.387, 10.254], [3.266, 10.286, 9.74], [3.528, 10.249, 11.334], [9.36, 10.081, 8.699], [1.372, 5.433, 5.142], [4.016, 4.548, 5.023], [2.956, 5.472, 7.235], [5.168, 4.098, 7.309], [2.117, 0.875, 7.639], [6.3, 1.959, 13.134], [3.246, 7.139, 5.202], [9.157, 5.873, 8.267], [7.204, 10.154, 12.326], [4.822, 6.637, 24.712], [4.318, 5.473, 19.569], [1.324, 9.451, 24.667], [6.597, 8.932, 20.537], [4.766, 8.141, 21.141], [1.324, 2.832, 23.177], [4.824, 8.083, 23.19], [7.592, 1.703, 18.39], [6.576, 4.246, 22.695], [2.822, 4.635, 20.588], [8.907, 5.374, 20.478], [4.196, 4.95, 14.153], [4.823, 2.831, 23.179], [10.27, -0.356, 18.712], [3.69, 7.713, 16.284], [6.576, 9.496, 22.705], [1.323, 4.197, 24.652], [8.321, 9.451, 24.666], [8.326, 4.198, 24.652], [3.074, 4.245, 22.696], [1.537, 3.001, 21.049], [6.473, 3.922, 19.205], [5.205, 7.127, 18.258], [8.321, 1.393, 24.708], [1.03, 5.444, 20.296], [8.321, 6.638, 24.71], [9.053, 7.485, 16.114], [6.573, 5.493, 24.282], [6.346, 0.338, 17.46], [4.822, 1.391, 24.71], [1.324, 8.085, 23.192], [3.209, 1.548, 20.131], [6.561, 1.957, 20.258], [3.074, 1.717, 22.895], [10.074, 6.97, 22.9], [8.324, 8.084, 23.191], [10.072, 9.497, 22.71], [4.763, 3.801, 18.178], [6.573, 6.97, 22.899], [3.073, 9.498, 22.708], [10.073, 5.492, 24.282], [10.072, 0.25, 24.291], [3.073, 5.493, 24.282], [1.23, 8.198, 21.025], [10.118, 3.686, 20.246], [1.324, 1.393, 24.706], [3.097, 9.174, 20.501], [6.573, 0.246, 24.289], [5.129, 1.705, 18.672], [10.099, 6.962, 20.545], [1.084, 8.466, 17.08], [4.686, 2.864, 21.066], [9.566, 7.47, 18.764], [7.474, 0.209, 20.464], [5.936, 9.216, 18.625], [10.072, 1.718, 22.896], [4.828, 9.449, 24.664], [8.119, 3.048, 21.068], [4.824, 4.197, 24.652], [2.992, 3.321, 19.021], [9.942, 1.696, 20.014], [6.595, 6.912, 19.678], [9.492, 1.436, 18.036], [10.074, 4.245, 22.694], [6.572, 1.718, 22.896], [8.322, 2.832, 23.177], [3.074, 6.971, 22.9], [2.741, -0.016, 18.656], [5.399, 0.126, 13.364], [3.073, 0.248, 24.29], [8.483, 8.177, 21.122], [1.324, 6.637, 24.711], [1.987, 5.13, 16.68], [3.432, 8.054, 18.787], [5.321, 3.117, 14.34], [7.54, 3.513, 14.667], [4.514, 2.912, 16.302], [7.272, 6.084, 14.312], [0.411, 3.772, 16.113], [9.711, 8.638, 17.365], [7.338, 7.807, 15.098], [6.034, 7.953, 11.4], [1.41, 3.876, 14.214], [7.053, 1.571, 11.221], [8.663, 8.964, 14.161], [2.497, 5.42, 12.121], [4.755, 5.48, 16.985], [2.178, -0.184, 15.726], [10.238, 5.954, 11.962], [9.893, 10.002, 12.038], [4.444, 0.046, 16.651], [5.854, 2.74, 9.823], [3.964, 1.516, 14.219], [10.354, -0.075, 20.723], [1.01, 5.41, 13.296], [9.335, 2.222, 16.057], [3.219, 5.959, 15.686], [3.189, 1.432, 15.908], [6.48, 7.542, 16.71], [6.004, 8.929, 14.415], [6.939, 5.158, 20.64], [9.725, 4.966, 14.557], [1.774, 0.32, 20.886], [2.8, 9.236, 17.184], [8.796, 1.129, 13.771], [1.883, 6.643, 14.437], [6.776, 1.243, 15.606], [1.673, 2.292, 16.523]]}, "run_times": ["melt and quench of 2 cells with the learned potential PET-MAD, 64 runs (180 atoms): 2,268 to 5,567 s each on 4 vCPUs (AMD EPYC, Intel Xeon).", "r²SCAN relaxation, 128 runs (180 atoms): 93 to 1,139 s each on 16 vCPUs (AMD EPYC, Intel Xeon).", "HSE06 single point, 4 runs (180 atoms): 490 to 1,133 s each on 16 vCPUs (AMD EPYC, Intel Xeon)."]}